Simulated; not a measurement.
{"formula": "YWN3", "space_group": "P2_1/m", "property": "point defect", "of": {"defect": "interstitial W"}, "method": {"name": "r²SCAN supercell at one k-point, searched from several starting structures in PBEsol, corrected for its size, and set against HSE06's band edges", "program": "VASP 6.6.1, with our DFT code for the band edges and the permittivity, and pydefect 0.10.1 for the correction"}, "notes": ["Charges from +6 to 0 were calculated, in a supercell of 80 atoms whose images lie 10.9 Å apart. There, at one mean-value k-point, away from Γ, VASP relaxed 18 defect structures with PBEsol, and then, with r²SCAN, the best at each charge that the defect held. A relaxation stops, often at its first step in the second functional, once it is predicted to gain under 4 meV more in the first or 8 meV in the second, and that gain is counted. One that runs out of steps may have up to 50 meV left. The size correction (after Kumagai and Oba) uses a static permittivity of 13 to 24 by axis.", "Each charge's spin was chosen at a k-point that splits degenerate levels, and in PBEsol unless another came close there, so a higher one may be the true one. Only its likeliest places were calculated, so a lower one may have been missed. Only the nearest neighbours are listed, so longer bonds may be left out.", "The remaining notes are on the crystal's structure and ground state.", "The gap in r²SCAN is typically 20 to 30% too narrow, by our tests."], "caution": "Some of these results are doubtful; see the notes after them.", "structure": {"cell": {"a": 5.714, "b": 3.633, "c": 7.924, "beta": 108.28}, "sites": [["Y", "2e", 0.2015, 0.25, 0.3998], ["W", "2e", 0.3847, 0.25, 0.8197], ["N", "2e", 0.0728, 0.25, 0.6539], ["N", "2e", 0.5612, 0.25, 0.6637], ["N", "2e", 0.6324, 0.25, 0.0904]], "relaxed_in": "r²SCAN", "starting_structure": "a calculated one from the Materials Project"}, "values": {"stable_charges": null, "transition_levels": null, "formation_energy_with_fermi_level_at_valence_band_top_eV": null, "formation_energy_with_fermi_level_in_mid_gap_eV": null}, "ground_state": {"method": "r²SCAN", "program": "our DFT code", "energy_above_hull_meV_per_atom": 36, "magnetic_order": "none"}, "notes_on_the_results": {"notes": ["The band edges are HSE06's, by our DFT code, 2.4 eV apart. Aligned by the mean electrostatic potential, HSE06's valence-band top lies 0.42 eV below r²SCAN's, and its conduction-band bottom 0.27 eV above r²SCAN's, whose gap is 1.70 eV with the supercell's settings. These values leave out spin–orbit coupling, which hardly changes the ground state's gap. Unless it is said below, a deep level stays put while those edges move, so its depth changes by that edge's shift.", "The defect's levels aren't settled, since at a charge of +6 and +4 the whole cell rearranged. Started from the same rearrangement, the perfect supercell gains nothing that matters in PBEsol, so the rearrangement is the defect's own, and reaches too far for this cell.", "The study goes on without counting those runs of the defect, so none of the numbers below is settled. As the Fermi level rises through the gap, the defect's charge goes from +6 to +5, then +3, then +2, then +1, then 0. (+6/+5) lies 0.38 eV above the valence-band top and 2.01 eV below the conduction-band bottom. (+5/+3) lies 0.52 eV above the valence-band top and 1.86 eV below the conduction-band bottom. It takes more than one electron at once (negative U), and there the charge +4 lies 0.41 eV higher. (+3/+2) lies 0.95 eV above the valence-band top and 1.43 eV below the conduction-band bottom. (+2/+1) lies 2.07 eV above the valence-band top and 0.32 eV below the conduction-band bottom. (+1/0) isn't settled: at a charge of 0, a further electron may well be held like the one before it, but this method can't show by how much. It isn't known whether the defect can turn negative.", "At a charge of +3, with one unpaired electron and 58% of the atoms' spin on one W, it has 7 N at 2.08 to 2.39 Å, and 2 Y atoms have moved 1.0 Å away from it. At a charge of +5, with one unpaired electron and 56% of the atoms' spin on two W, it has 4 N at 1.83 to 2.07 Å, and one N atom has moved 1.5 Å towards it. At a charge of +2, it has 7 N at 2.12 to 2.37 Å, and 2 Y atoms have moved 0.9 Å away from it. At a charge of +6, it has 4 N at 1.80 to 2.13 Å, and one N atom has moved 1.6 Å towards it. At a charge of +1, with one unpaired electron and 43% of the atoms' spin on one W, it has 7 N at 2.11 to 2.36 Å, and 2 Y atoms have moved 0.9 to 1.0 Å away from it.", "Formation energy, not settled: 2.09 eV with the Fermi level in mid-gap (−2.67 eV at the valence-band top and 4.13 eV or less at the conduction-band bottom), with a chemical potential, counted from the element at 0 K, of 0.00 eV for W, in equilibrium with elemental W and solid YN from the Materials Project. By these energies the crystal can't form from N₂ at 1000 K and 1 bar (−1.03 eV for N), so the growth that needs the least of that gas is taken, whether or not it is the best. Where the energy is below zero, the defect would form until it had moved the Fermi level.", "At a charge of +3 the defect can capture an electron from the conduction-band bottom, which frees 1.43 eV. Its luminescence isn't settled, since its levels aren't, so these numbers are only for information. The atoms then move, by 1.8 amu^½ Å in mass-weighted distance, and give 0.36 eV to phonons, so the emission peaks at 1.07 eV. Of that relaxation, 0.16 eV is the correction for the cell's size, mostly for the ions' polarisation beyond it. The motion and its forces are only those within the cell. By the forces that set off that motion, the phonons' mean energy is 57 meV, and so the Huang–Rhys factor is 6.2. That makes the band 0.34 eV wide at half its height in the cold, and 0.38 eV at 300 K. The two states' parabolas cross 0.81 eV up, which is the classical barrier to capture without light. Any error in HSE06's gap passes into these energies.", "At a charge of +6 and +4 at least one starting structure didn't settle, or rearranged the whole cell, and is left out. Where W has a partly filled d or f shell, its levels are less sure, since r²SCAN misplaces such a shell. At a charge of +6 the correction for the cell's size is 3.1 eV. It takes the charge as a point, and hasn't been tested here at so high a charge, so what rests on that state is less sure than usual.", "These further numbers aren't settled. States at a charge of +6 and +4 aren't counted, since the whole cell rearranged. If they are counted, then by r²SCAN's own states, at +6, +5, +4, +3, +2, +1 and 0, (+6/+4) lies 0.85 eV above the valence-band top, (+4/+2) lies 0.74 eV below the conduction-band bottom and (+1/0) lies 0.20 eV inside the conduction band. A carrier in a wide orbital is counted from its band edge there, and moves with it from r²SCAN to HSE06. The energy of so spread an electron depends on the cell. At its one k-point, the perfect crystal's lowest empty level lies 0.37 eV above the conduction-band bottom. The formation energy in mid-gap is then 1.18 eV, under the conditions of growth that favour the defect most.", "The remaining notes are on the crystal's structure and ground state.", "The crystal lies 36 meV per atom above another structure of this formula, one from our own calculations in space group Pnma."], "on_the_method": {"known_error": "This sort of defect wasn't checked systematically, but donors' levels deeper than 0.1 eV were 0.4 eV from measured ones on average, and anion vacancies' 0.6 eV; formation energies were 0.5 eV off for Schottky and Frenkel pairs, nearly all in halides, and a like calculation of neutral oxygen vacancies was 0.8 eV off."}}, "run_times": {"this_property": ["Our DFT code, r²SCAN single point (10 atoms, 60 k-points): 7 s on 4 vCPUs (AMD EPYC).", "Our DFT code, HSE06 single point with band energies (10 atoms, 60 k-points, bands at 1 k-point): 62 s on 16 vCPUs (AMD EPYC).", "Our DFT code, r²SCAN single point with band energies (10 atoms, 120 k-points, bands at 4 k-points): 9 s on 4 vCPUs (AMD EPYC).", "Our DFT code, r²SCAN DFPT Γ-point phonons, permittivity and Born charges with their ground state (10 atoms, 96 k-points, further k-points of its own for the field's response): 36 s on 16 vCPUs (AMD EPYC).", "pydefect, finite-size charge corrections, 25 runs: 2 to 5 s each on 4 vCPUs, summing to 77 s.", "Its runs, timed or not, include those on the perfect crystal, and any on an element, but not those behind its hull of competing phases."]}}